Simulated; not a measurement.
{"property": "energy of a planar fault", "host": "InP", "host_structure": "zinc-blende", "fault": "intrinsic stacking fault on (1 1 1)", "condition": "10×10²⁰ free electrons per cm³", "series": ["The intrinsic stacking fault on (1 1 1) in zinc-blende InP, by free carriers"], "definition": "The energy is the excess over the perfect crystal, for each unit of the fault's area. The carriers have a uniform background of opposite charge in place of dopants, in the neutral crystal's lattice. The smearing weakens their binding, and a deep level can draw only on the carriers of this short cell.", "method": "r²SCAN, with plane waves and PAW, in a periodic cell of 28 atoms with no vacuum, and one fault in its 48 Å. The stacking defines the structure, so none was searched for. The atoms and the cell relaxed along the normal, keeping the threefold symmetry. The plane waves faded out smoothly about a cutoff of 360 eV, with Gaussian smearing of 0.1 eV, and energies are taken to zero width. It was relaxed on 12×12×1 k-points, and its energy is on 24×24×2. The DFT code's search for lower electronic states ran on each final structure, and included magnetic ones. HSE06, PBEsol and LDA repeated it as single points on r²SCAN's structures, at 300, 300 and 300 eV. The structures were scaled by 0.995 for PBEsol and 0.987 for LDA, which brings the pure host to that functional's own volume. HSE06 took the coarser mesh, and its energies add r²SCAN's change from that to the finer one. There is no spin–orbit coupling, and no vibration or temperature. Neighbours are listed out to 3.12 Å, or to 1.22 times the nearest one's distance if that is more.", "known_errors": "Against measured intrinsic, I2 and single Shockley faults in 20 semiconductors, the median error was 10% (6 mJ/m²) in r²SCAN, 11% in HSE06, 18% in PBEsol and 29% in LDA. r²SCAN missed by a factor of 1.7 to 4.6 in ZnO, where it was low, and in GaN, InN, BeO, ZnS and ZnSe, where it was high. Other stackings' energies weren't checked. Cells half as long again moved 14 faults' energies by 1.2 mJ/m² (0.5%) on average, and at most by 9 (2.5%). The effect of strain or of carriers hasn't been checked against measurements.", "fault_energy_mJ_per_m2": {"r2SCAN": 21.7, "HSE06": 20.1, "PBEsol": 21.7, "LDA": 21.9}, "agreement": "The methods agree on the sign. They span 1.8, or 8% of their mean size.", "at_the_fault_r2SCAN": {"energy_for_each_cell_of_the_plane_meV": 20.4, "area_of_that_cell_ang2": 15.11, "on_the_coarser_mesh_mJ_per_m2": 21.7, "expansion_along_the_normal_ang": -0.003, "layers_by_cubic_or_hexagonal_stacking": "cccccchhcccccc", "nearest_inequivalent_atoms": [{"element": "P", "height_ang": -3.84, "stacking": "cubic", "neighbours_ang": "4 In at 2.557", "bader_charge_e": -1.0}, {"element": "In", "height_ang": -2.99, "stacking": "hexagonal", "neighbours_ang": "4 P at 2.559", "bader_charge_e": 0.94}, {"element": "P", "height_ang": -0.43, "stacking": "hexagonal", "neighbours_ang": "4 In at 2.558", "bader_charge_e": -1.0}, {"element": "In", "height_ang": 0.42, "stacking": "hexagonal", "neighbours_ang": "3 P at 2.557, 1 P at 2.563", "bader_charge_e": 0.95}, {"element": "P", "height_ang": 2.99, "stacking": "hexagonal", "neighbours_ang": "3 In at 2.556, 1 In at 2.563", "bader_charge_e": -1.0}, {"element": "In", "height_ang": 3.84, "stacking": "cubic", "neighbours_ang": "4 P at 2.556", "bader_charge_e": 0.95}]}, "perfect_crystal_r2SCAN": {"space_group": "F-43m (216)", "unstrained_cell_to_which_the_indices_refer": {"a_ang": 5.907, "b_ang": 5.907, "c_ang": 5.907, "alpha": 90.0, "beta": 90.0, "gamma": 90.0}, "bulk_modulus_at_fixed_shape_and_sites_GPa": 68, "unstrained_gap_eV": 1.03, "atoms": [{"element": "P", "neighbours_ang": "4 In at 2.558", "bader_charge_e": -0.99}, {"element": "In", "neighbours_ang": "4 P at 2.558", "bader_charge_e": 0.94}]}, "structure_r2SCAN": {"space_group": "P3m1 (156)", "cell_ang": [[4.177, 0.0, 0.0], [2.088, 3.617, 0.0], [0.0, 0.0, 47.742]], "atoms_ang": ["In 0.000 0.000 0.002", "P 0.000 0.000 2.560", "In 4.177 2.411 3.413", "P 4.177 2.411 5.970", "In 2.088 1.206 6.824", "P 2.088 1.206 9.381", "In 0.000 0.000 10.234", "P 0.000 0.000 12.791", "In 4.177 2.411 13.644", "P 4.177 2.411 16.201", "In 2.088 1.206 17.052", "P 2.088 1.206 19.607", "In 0.000 0.000 20.458", "P 0.000 0.000 23.020", "In 2.088 1.206 23.870", "P 2.088 1.206 26.434", "In 0.000 0.000 27.282", "P 0.000 0.000 29.839", "In 4.177 2.411 30.692", "P 4.177 2.411 33.249", "In 2.088 1.206 34.102", "P 2.088 1.206 36.659", "In 0.000 0.000 37.512", "P 0.000 0.000 40.070", "In 4.177 2.411 40.923", "P 4.177 2.411 43.480", "In 2.088 1.206 44.333", "P 2.088 1.206 46.891"]}, "notes_on_the_results": {"doubts": ["In HSE06 the DFT code warned of excitonic_instability. That is a numerical caution on a cell with little or no gap, and not a finding."]}, "run_times": ["r²SCAN relaxation of the perfect crystal, in the DFT code (2 atoms): 7 s on 8 vCPUs (AMD EPYC).", "r²SCAN relaxation of a fault, with single points of it and of the perfect crystal, in the DFT code (28 atoms): 295 s on 16 vCPUs (AMD EPYC).", "HSE06 single points on r²SCAN's structures, in the DFT code (28 atoms): 550 s on 16 vCPUs (AMD EPYC).", "PBEsol search for the perfect crystal's volume, in the DFT code (2 atoms): 4 s on 8 vCPUs (AMD EPYC).", "PBEsol single points on r²SCAN's structures, in the DFT code (28 atoms): 348 s on 16 vCPUs (AMD EPYC).", "LDA search for the perfect crystal's volume, in the DFT code (2 atoms): 4 s on 8 vCPUs (AMD EPYC).", "LDA single points on r²SCAN's structures, in the DFT code (28 atoms): 288 s on 16 vCPUs (Intel Xeon)."]}